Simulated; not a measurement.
{"formula": "MgTa2Ru3", "space_group": "P4/mmm", "property": "relaxed structure and formation energy", "method": {"name": "r²SCAN", "program": "dft", "known_error": "On alloys and other crystals with few anions or none in our tests, it missed measured formation enthalpies by 0.05 eV per atom and volumes by 1.5% on average. Its competing phases and elements may have used any of our builds. Put on one zero, their energies agreed within 0.13 meV per atom in nine of ten, but about one magnetic run in fifty ended in another state."}, "notes": ["A learned potential took the relaxation's first steps, and DFT finished it. No distortion of lower symmetry was looked for, except any that an order of spins or orbitals brings, so the crystal may be unstable against one.", "The values with spin–orbit coupling rest on a further run, with no atom moved. All the others leave it out.", "The hull is built from a list of measured and predicted phases of these elements, in the same method. Most of those were relaxed by a learned potential and then loosely by DFT, which in a few left the potential's cell as it was.", "In our tests the cohesive energies of 22 transition metals missed by 0.4 eV per atom on average, and a compound carries its elements' errors in proportion.", "The states at the Fermi level are averaged over about 0.1 eV.", "A label such as Ru1 counts that element's sites, in the structure's order.", "The formation energy is relative to hcp Mg, bcc Ta and hcp Ru.", "Our list of phases has no other structure of this formula, so none was compared."], "structure": {"cell": {"a": 3.15, "c": 9.433}, "sites": [["Mg", "1a", 0, 0, 0], ["Ta", "2g", 0, 0, 0.3254], ["Ru", "1d", 0.5, 0.5, 0.5], ["Ru", "2h", 0.5, 0.5, 0.1794]], "relaxed_in": "r²SCAN", "before_relaxation": {"source": "a calculated one from the Alexandria database", "space_group": "P4/mmm", "cell": {"a": 3.167, "c": 9.497}, "sites": [["Mg", "1a", 0, 0, 0], ["Ta", "2g", 0, 0, 0.3262], ["Ru", "1d", 0.5, 0.5, 0.5], ["Ru", "2h", 0.5, 0.5, 0.1782]]}}, "values": {"formation_energy_eV_per_atom": -0.479, "energy_above_hull_meV_per_atom": 0, "cohesive_energy_eV_per_atom": 6.56, "band_gap_eV": 0.0, "states_at_fermi_level_per_eV_per_atom": 0.17, "unenhanced_sommerfeld_coefficient_mJ_per_K2_per_mol_of_atoms": 0.4, "density_g_per_cm3": 12.23, "volume_Å3_per_atom": 15.6, "magnetic_order": "none", "formation_energy_with_spin_orbit_eV_per_atom": -0.485, "band_gap_with_spin_orbit_eV": 0.0, "states_at_fermi_level_with_spin_orbit_per_eV_per_atom": 0.17, "dimensions_of_bonding": 3, "is_polar": false, "nearest_neighbours_Å": {"Ta–Ru": 2.62, "Mg–Ru": 2.8}, "neighbours": {"Mg": "8 Ru at 2.80 Å, 2 Ta at 3.07 Å and 4 Mg at 3.15 Å", "Ta": "8 Ru (4 at 2.62 and 4 at 2.77 Å), 1 Mg at 3.07 Å and 5 Ta (4 at 3.15 and 1 at 3.29 Å)", "Ru1": "8 Ta at 2.77 Å and 6 Ru (2 at 3.02 and 4 at 3.15 Å)", "Ru2": "4 Ta at 2.62 Å, 4 Mg at 2.80 Å and 5 Ru (1 at 3.02 and 4 at 3.15 Å)"}, "lowest_mixture_of_other_formulas": [{"formula": "MgTa3Ru4", "space_group": "I4/mmm", "share_of_atoms": 0.667, "formation_energy_eV_per_atom": -0.485, "structure_is_by_analogy": true}, {"formula": "MgTaRu2", "space_group": "P4/mmm", "share_of_atoms": 0.333, "formation_energy_eV_per_atom": -0.396, "structure_is_from": "OQMD"}], "energy_above_that_mixture_meV_per_atom": -24}, "notes_on_the_results": {"notes": ["The relaxed crystal is itself among the listed phases, one from Alexandria.", "No lower state came from starting with parallel spins.", "Its electrons could fill whole bands, but these overlap the next by at least 0.73 eV."]}, "run_times": {"relaxation_and_ground_state": ["The learned potential PET-MAD, first guess at the structure, which DFT may not use (6 atoms): 12 s on 4 vCPUs (Intel Xeon).", "r²SCAN single point, 5 runs (6 atoms): from 6 s (100 k-points, spin-polarised) to 11 s (968 k-points) on 4 vCPUs (AMD EPYC), summing to 42 s.", "r²SCAN relaxation (6 atoms, 392 k-points, 6 steps): 13 s on 4 vCPUs (AMD EPYC).", "r²SCAN single point with band energies (6 atoms, 486 k-points, bands at 234 k-points): 16 s on 4 vCPUs (AMD EPYC).", "r²SCAN single point with density of states (6 atoms, 243 k-points, 1,944-point k-mesh for the density of states): 10 s on 4 vCPUs (AMD EPYC).", "r²SCAN+SOC single point with density of states (6 atoms, 243 k-points, 1,944-point k-mesh for the density of states): 16 s on 16 vCPUs (AMD EPYC).", "Together these used 10 vCPU-minutes."]}}